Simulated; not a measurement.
{"formula": "CdI", "space_group": "P-3m1", "property": "band gap", "method": {"name": "HSE06, without phonons or spin–orbit coupling, but for the values that name the coupling", "program": "dft", "known_error": "In our tests on 31 oxides and halides of Zn, Cd, Ga, In, Ge, Sn or Sb, HSE06's gap was nearly always narrower than the measured one, by 0.55 eV on average."}, "notes": ["The change that spin–orbit coupling makes to the gap is from HSE06 made self-consistent with it."], "structure": {"cell": {"a": 4.26, "c": 9.432}, "sites": [["Cd", "2c", 0, 0, 0.1408], ["I", "2d", "1/3", "2/3", 0.3162]], "relaxed_in": "r²SCAN+rVV10", "starting_structure": "a calculated one from the Alexandria database"}, "values": {"band_gap_eV": 2.55, "gap_type": "direct", "valence_top_at": "A", "conduction_bottom_at": "A", "least_direct_gap_eV": 2.55, "band_gap_with_spin_orbit_eV": 2.41, "least_direct_gap_with_spin_orbit_eV": 2.41}, "ground_state": {"method": "r²SCAN+rVV10", "program": "dft", "energy_above_hull_meV_per_atom": 57, "band_gap_eV": 2.17, "band_gap_with_spin_orbit_eV": 2.05, "magnetic_order": "none"}, "notes_on_the_results": {"notes": ["The remaining notes are on the crystal's structure and ground state.", "The crystal's relaxation began in space group C2/m with 4 atoms in the primitive cell, and ended within 0.03 Å of the higher symmetry of space group P-3m1."]}, "run_times": {"this_property": ["HSE06 single point with band energies, 2 runs (4 atoms): 8 s (30 k-points, bands at 1 k-point) and 27 s (81 k-points, bands at 7 k-points) on 16 vCPUs (Intel Xeon).", "HSE06+SOC single point with band energies (4 atoms, 30 k-points, bands at 1 k-point): 62 s on 16 vCPUs (Intel Xeon).", "Together these used 26 vCPU-minutes."]}}